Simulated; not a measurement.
{"formula": "HoMn2Si2", "space_group": "I4/mmm", "property": "optical response and colour of a metal", "method": {"name": "r²SCAN", "program": "our DFT code", "known_error": "In our tests on 21 metals, its reflectance near 633 nm missed the measured one by 4 percentage points in the median, but by 19 to 28 in copper, TiN and AuAl₂, and in an earlier test by 38 in VN."}, "notes": ["The spectrum is that of independent particles, without local fields or spin–orbit coupling. The free electrons' damping isn't calculated, but taken as 0.1 eV. The transitions between bands are smeared by 0.1 eV, and their lifetimes, which would smooth peaks and dips, are left out.", "A reflectance is a flat surface's at normal incidence, and the colour is that of its mirror reflection in daylight. They and ε are means over polarisations. The film is free-standing and has that mean ε, and the sunlight is AM1.5G. The sphere is far smaller than the wavelength, and a value for a range is a mean over photon energy. The dip is the lowest clear local minimum from 390 to 750 nm, and its place is only rough.", "These are the figures of the magnetic order that is given, and can change much with that order. The plasma energy and colour can be far off if the moments are false. The 4f electrons of Ho are held in the core, so every transition from or to them is missing.", "The lowest plasmon is taken as the first energy at which ε₁ rises through zero with an ε₂ under 2, or under 5 if that zero is sharp. The strongest peak of energy loss can lie far higher. Over 8 eV ε₁ often grazes zero, so the plasmon can be many eV wide, and another zero could have counted. Its energy hasn't been tested against measurement.", "The remaining notes are on the crystal's structure and ground state.", "Ho is calculated as trivalent, with its 4f electrons held in the core, so their moment and levels are left out. Its PAW file is pslibrary's, regenerated with an added f projector that was set by agreement with VASP.", "r²SCAN can give a metal moments that are too large, or that the real one lacks, and can choose the wrong order."], "values": {"unscreened_plasma_energy_of_free_electrons_eV": 3.35, "least_unscreened_plasma_energy_over_polarisations_eV": 3.21, "polarisation_of_plasmon_and_onset": "along c", "lowest_plasmon_eV": 17.33, "interband_onset_eV": null, "reflectance_percent": {"450 nm": 47, "550 nm": 48, "633 nm": 50, "650 nm": 51}, "permittivity_at_633_nm": {"ε1": 3.0, "ε2": 17}, "dip_in_reflectance": {"wavelength_nm": 510, "reflectance_percent": 44}, "interband_ε2": {"0.5 eV": 29, "0.75 eV": 32, "1 eV": 29, "1.25 eV": 23, "1.5 eV": 22, "2 eV": 17, "3 eV": 13, "5 eV": 8.0}, "colour_CIELAB": {"L*": 74, "a*": 3, "b*": 0, "C*": 3}, "sunlight_absorbed_by_an_opaque_piece_percent": 48, "daylight_through_a_10_nm_film_percent": 28, "width_of_hyperbolic_range_eV": 0.0, "absorption_of_a_small_sphere_in_water_um2_per_um3": {"400 to 700 nm": 15, "700 to 1350 nm": 5.2}, "mean_interband_ε2_from_800_to_2500_nm": 27}, "structure": {"cell": {"a": 3.865, "c": 10.444}, "sites": [["Ho", "2a", 0, 0, 0], ["Mn", "4d", 0, 0.5, 0.25], ["Si", "4e", 0, 0, 0.3829]], "relaxed_in": "r²SCAN", "starting_structure": "a measured one from the Crystallography Open Database"}, "ground_state": {"method": "r²SCAN", "program": "our DFT code", "energy_above_hull_meV_per_atom": 0, "magnetic_order_without_4f_moments": "antiferromagnetic"}, "notes_on_the_results": {"notes": ["The free electrons' plasma energy is 3.35 eV (3.2 across c and 3.6 along c). The plasmon is given for light polarised along c, where the crystal conducts best. That polarisation's ε₁ first rises through zero at 2.05 eV, but with an ε₂ of 12 that is too damped to count as a plasmon. The lowest zero that is sharp, or has little loss, is the plasmon at 17.33 eV.", "Up to 8 eV, the mean ε₂ of the transitions between bands has local peaks of 32 at 0.8 eV and 9.5 at 6.8 eV. For light polarised along c, the ε₂ of the transitions between bands is already over 1 at 0.3 eV, the lowest energy that is looked at, so no onset is given. A clear window, in which it stays under 1 just above the plasmon, is looked for only where the plasmon lies under 5 eV.", "At 633 nm, by axis, ε is 5.6 + 19i across c and −2.3 + 13i along c.", "Between 0.5 and 5 eV, a small sphere of it in water absorbs with its most prominent peak at 4.64 eV, where its cross-section for each volume is 55 μm² per μm³ and ε is 0.27 + 6.5i. The sphere's plasmon needs ε₁ near −3.5 and a small ε₂.", "From 0.55 eV to 2.05 eV, ε₁ is negative for one polarisation and positive for another, and that is the widest of several such stretches. But to count as hyperbolic it has to be larger in size than ε₂ in both, and no such range is 0.05 eV wide. Within that stretch it comes nearest at 1.24 eV, where ε is 11 + 22i across c and −9.3 + 27i along c."]}, "run_times": {"this_property": ["Our DFT code, r²SCAN single point with independent-particle optics (10 atoms, 588 k-points, 78 empty bands, spin-polarised): 11 min on 16 vCPUs (AMD EPYC)."]}}